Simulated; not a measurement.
{"formula": "LiSbOS", "space_group": "Pca2_1", "property": "band gap", "method": {"name": "HSE06, without phonons or spin–orbit coupling, but for the values that name the coupling", "program": "dft", "known_error": "In our tests on 150 semiconductors to which it gave 1 to 4 eV, HSE06 missed the measured gap by 0.3 eV on average, and was up to about 1 eV too narrow in ionic ones."}, "notes": ["HSE06's band edges were sought on its k-mesh, at points where the ground state's bands lie at or near their edges, and where its own levels pointed to a narrower gap. So a place that symmetry doesn't fix is usually taken from those bands, and is only rough.", "The change that spin–orbit coupling makes to the gap is from HSE06 made self-consistent with it.", "Coordinates of k are in the reciprocal axes of the conventional cell."], "structure": {"cell": {"a": 5.817, "b": 9.221, "c": 5.526}, "sites": [["Li", "4a", 0.1295, 0.041, 0], ["Sb", "4a", 0.0023, 0.7041, 0.1203], ["O", "4a", 0.0754, 0.0945, 0.6556], ["S", "4a", 0.073, 0.7163, 0.6642]], "relaxed_in": "r²SCAN+rVV10", "starting_structure": "a calculated one from the Open Quantum Materials Database"}, "values": {"band_gap_eV": 2.09, "gap_type": "indirect, but nearly direct", "valence_top_at": "zone-boundary point k = (0.5, 0.5, 0)", "conduction_bottom_at": "near k = (0.49, 0.02, 0.01)", "least_direct_gap_eV": 2.11, "least_direct_gap_at": "zone-boundary point k = (0.5, 0.5, 0)", "band_gap_with_spin_orbit_eV": 2.08, "least_direct_gap_with_spin_orbit_eV": 2.09}, "ground_state": {"method": "r²SCAN+rVV10", "program": "dft", "energy_above_hull_meV_per_atom": 38, "band_gap_eV": 1.63, "band_gap_with_spin_orbit_eV": 1.61, "magnetic_order": "none"}, "run_times": {"this_property": ["HSE06 single point with band energies, 2 runs (16 atoms, bands at 2 k-points): 11 s (18 k-points) and 24 s (32 k-points) on 16 vCPUs.", "HSE06+SOC single point with band energies (16 atoms, 18 k-points, bands at 2 k-points): 2.8 min on 16 vCPUs (Intel Xeon).", "Together these used 53 vCPU-minutes."]}}